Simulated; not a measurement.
{"formula": "BaLa2Se4", "space_group": "Cmcm", "property": "effective masses", "method": {"name": "r²SCAN+rVV10 without spin–orbit coupling or phonons, as the bare bands' conductivity masses, averaged over each edge's carriers at 300 K", "program": "The DFT code and BoltzTraP2 26.3.1", "known_error": "In our tests against HSE06 with spin–orbit coupling, r²SCAN's mean masses were 8% off for the electrons of 12 semiconductors and 13% off for the holes of nine, which were mostly too light."}, "notes": ["A carrier's mass is the harmonic mean over directions.", "The distance to the next band is the least at one k-point, among the states within 0.1 eV of the edge.", "Coordinates of k are in the reciprocal axes of the conventional cell.", "The remaining notes are on the crystal's structure and ground state.", "The gap in r²SCAN+rVV10 is typically 20 to 30% too narrow, by our tests."], "caution": "The crystal's structure or ground state is in some doubt; see the notes after the results.", "structure": {"cell": {"a": 4.364, "b": 14.355, "c": 14.494}, "sites": [["Ba", "4c", 0, 0.1124, 0.25], ["La", "8f", 0, 0.3661, 0.0686], ["Se", "4a", 0, 0, 0], ["Se", "4c", 0, 0.4511, 0.25], ["Se", "8f", 0, 0.2688, 0.616]], "relaxed_in": "r²SCAN+rVV10", "starting_structure": "a calculated one from the Alexandria database"}, "values": {"electron_mass_mₑ": 0.63, "electron_masses_by_direction_mₑ": {"along a": 0.37, "along b": 0.74, "along c": 1.4}, "electron_density_of_states_mass_mₑ": 0.72, "effective_density_of_conduction_states_at_300_K_per_cm3": 1.5e+19, "conduction_bottom_at": "zone-boundary point k = (0, 1, 0)", "distance_to_the_next_conduction_band_eV": 0.07, "hole_mass_mₑ": 1.4, "hole_masses_by_direction_mₑ": {"along c": 0.6, "along b": 4.8, "along a": 4.8}, "hole_density_of_states_mass_mₑ": 2.7, "effective_density_of_valence_states_at_300_K_per_cm3": 1.1e+20, "valence_top_at": "Γ", "distance_to_the_next_valence_band_eV": 0.05}, "ground_state": {"method": "r²SCAN+rVV10", "program": "dft", "energy_above_hull_meV_per_atom": 39, "magnetic_order": "none"}, "notes_on_the_results": {"notes": ["The remaining notes are on the crystal's structure and ground state.", "The crystal lies 39 meV per atom above another structure of this formula, one from the Materials Project in space group I-42d."]}, "run_times": {"this_property": ["r²SCAN+rVV10 single point with band energies, 6 runs (14 atoms, 24 k-points): from 12 s (bands at 40 k-points) to 42 s (bands at 320 k-points) on 16 vCPUs (AMD EPYC), summing to 2.9 min.", "BoltzTraP2, band interpolation and Boltzmann transport (14 atoms, 7 bands, 514 irreducible k-points): 16 s on 4 vCPUs (Intel Xeon).", "Together these used 47 vCPU-minutes."]}}